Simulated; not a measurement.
{"formula": "Ba6ZrO8", "space_group": "Fm-3m", "property": "Raman spectrum", "method": {"name": "harmonic modes at Γ, from force constants, Born charges and Raman tensors by perturbation theory in r²SCAN, with Placzek's formula for a powder's areas at 532 nm and 300 K, off resonance", "program": "The DFT code, with our own scripts for the modes, their symmetries and their areas", "known_error": "In our tests on 40 insulators, half of 110 measured Raman lines were met within 1.4%, and nine in ten within 7%; the line of largest area was the one that is measured strongest in 8 of 10 crystals (whose spectra we took from memory), and no efficiency was set against a measured one."}, "notes": ["Strongest means of largest area. Widths aren't calculated, and a narrow line may stand taller.", "Only a few kinds of bond are examined in naming a mode's motion, so it may also stretch others.", "The remaining notes are on the crystal's structure and ground state.", "The gap in r²SCAN is typically 20 to 30% too narrow, by our tests."], "caution": "Some of these results are doubtful; see the notes after them.", "structure": {"cell": {"a": 10.775}, "sites": [["Ba", "24d", 0, 0.25, 0.25], ["Zr", "4a", 0, 0, 0], ["O", "8c", 0.25, 0.25, 0.25], ["O", "24e", 0.2005, 0, 0]], "relaxed_in": "r²SCAN", "starting_structure": "a calculated one from the Materials Project"}, "values": {"lines_allowed_by_symmetry": 4, "strongest_line_cm-1": 361, "strongest_line_percent_of_area": 48, "strongest_line_efficiency_1e-9_per_cm_per_sr": 32, "total_efficiency_1e-9_per_cm_per_sr": 67, "lines": [{"frequency_cm-1": 288, "symmetry": "T2g", "area_percent_of_strongest": 98, "kinetic_energy_and_motion": "O 100%"}, {"frequency_cm-1": 361, "symmetry": "Eg", "area_percent_of_strongest": 100, "kinetic_energy_and_motion": "O 100%; stretches Zr–O antisymmetrically"}, {"frequency_cm-1": 425, "symmetry": "T2g", "area_percent_of_strongest": "<1", "kinetic_energy_and_motion": "O 100%; bends ZrO₆ groups"}, {"frequency_cm-1": 544, "symmetry": "A1g", "area_percent_of_strongest": 10, "kinetic_energy_and_motion": "O 100%; stretches Zr–O symmetrically"}], "optical_modes_by_where_symmetry_allows_them": {"Raman": "A1g + Eg + 2T2g", "infrared": "6T1u", "neither Raman nor infrared": "A2u + Eu + T1g + 3T2u"}, "mean_electronic_permittivity": 3.67}, "ground_state": {"method": "r²SCAN", "program": "dft", "energy_above_hull_meV_per_atom": 57, "magnetic_order": "none"}, "notes_on_the_results": {"notes": ["The line at 288 cm⁻¹ is 98% as strong as the strongest, so a small error could make them change places.", "For the three strongest lines, the sites with at least 15% of the kinetic energy are: O2 (100%) in the Eg line at 361 cm⁻¹; O1 (73%) and O2 (27%) in the T2g line at 288 cm⁻¹; O2 (100%) in the A1g line at 544 cm⁻¹. An element's sites are numbered in the structure's order.", "With a least direct gap of only 3.02 eV in r²SCAN, the Raman strengths are rough, and in our test a gap of 1.2 eV gave ZnO the wrong strongest line. They grow fast as a gap narrows, so any error in the gap shows in them, and a laser of 2.33 eV that is near the real gap, or above it, gives other strengths, by resonance.", "A separate calculation of its harmonic spectrum, by frozen waves, found no imaginary mode at its own wavevectors."]}, "run_times": {"this_property": ["r²SCAN DFPT Γ-point phonons, permittivity and Born charges with their ground state (15 atoms, 3×3×3 k-mesh, further k-points of its own for the field's response): 20 s on 16 vCPUs (AMD EPYC).", "r²SCAN DFPT Raman tensors and χ⁽²⁾ with their ground state (15 atoms, 2×2×2 k-mesh, 3×3×3 k-mesh for the density and further k-points of its own for the field's response): 28 s on 16 vCPUs (AMD EPYC).", "Together these used 13 vCPU-minutes."]}}